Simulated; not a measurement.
{"formula": "Zr3BiTe", "space_group": "P2_1/m", "property": "electric field gradients and quadrupole couplings", "method": {"name": "r²SCAN+rVV10", "program": "dft", "known_error": "In our tests on 74 crystals, 83 quadrupole couplings of various elements lay typically 10% from the measured ones, and within 25% four times in five, though small ones can be far off."}, "notes": ["The gradients are for atoms at rest. Vzz is the tensor's principal value of largest size. A coupling is the size of eQVzz/h, for the isotope's tabulated quadrupole moment Q (Stone, IAEA, INDC(NDS)-0833, 2021, and for Bi arXiv:2503.19488). A site's number counts its element's sites in the structure's order. The gradients are calculated with harder PAW data than usual, which can change the gradients at elements other than Bi by about a tenth.", "Spin–orbit coupling is left out, which can move the gradients at and beside Bi and Te. In our tests it moved some heavy elements' by next to nothing, and Bi's in Bi₂Se₃ by over half."], "caution": "Some of these results are doubtful; see the notes after them.", "values": {"sites": {"Zr1": {"Vzz_1e21_V_per_m2": -7.9, "asymmetry": 0.66, "isotope": "91Zr", "quadrupole_coupling_size_MHz": 33.6, "highest_NQR_line_MHz": 9.41}, "Zr2": {"Vzz_1e21_V_per_m2": -3.76, "asymmetry": 0.73, "isotope": "91Zr", "quadrupole_coupling_size_MHz": 16.0, "highest_NQR_line_MHz": 4.42}, "Zr3": {"Vzz_1e21_V_per_m2": 5.88, "asymmetry": 0.41, "isotope": "91Zr", "quadrupole_coupling_size_MHz": 25.0, "highest_NQR_line_MHz": 7.28}, "Bi": {"Vzz_1e21_V_per_m2": 14.8, "asymmetry": 0.5, "Vzz_axis": "towards a neighbouring Zr", "isotope": "209Bi", "quadrupole_coupling_size_MHz": 152, "highest_NQR_line_MHz": 24.7}, "Te": {"Vzz_1e21_V_per_m2": 4.62, "asymmetry": 0.41}}}, "structure": {"cell": {"a": 7.502, "b": 3.897, "c": 8.409, "beta": 91.26}, "sites": [["Zr", "2e", 0.005, 0.25, 0.3449], ["Zr", "2e", 0.1367, 0.25, 0.9317], ["Zr", "2e", 0.5604, 0.25, 0.1601], ["Bi", "2e", 0.7413, 0.25, 0.8184], ["Te", "2e", 0.2839, 0.25, 0.6003]], "relaxed_in": "r²SCAN+rVV10", "starting_structure": "a calculated one from the Alexandria database"}, "ground_state": {"method": "r²SCAN+rVV10", "program": "dft", "energy_above_hull_meV_per_atom": 20, "magnetic_order": "none"}, "notes_on_the_results": {"notes": ["By Löwdin's projections, Bi's p orbital along the axis of Vzz holds 1.21 electrons, and the two across it 1.23 each on average. These counts move charge from anions to cations, so they compare only between sites with like neighbours, and to about 0.03 electron. In our tests an imbalance of under 0.2 electron followed the gradient poorly.", "At Zr1, Zr2, Zr3 and Te, a coarser mesh of k-points may change the gradient by up to a quarter, or by 0.04 × 10²¹ V/m² where it is small."]}, "run_times": {"this_property": ["r²SCAN+rVV10 single point with electric field gradients, 2 runs (10 atoms, 800 eV cutoff): 63 s (780 k-points) and 1.7 min (1,568 k-points) on 16 vCPUs (AMD EPYC).", "r²SCAN+rVV10 single point (10 atoms, 360 k-points): 20 s on 16 vCPUs (AMD EPYC).", "Together these used 49 vCPU-minutes."]}}